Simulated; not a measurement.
{"formula": "CaAl2SiO6", "space_group": "C2", "property": "surface energy and band edges", "of": {"face": "(0 1 0)", "terminations": ["2 O, with Ca at 0.71 Å beneath it as cut", "2 O, with Ca at 0.65 Å beneath it as cut"]}, "method": {"name": "r²SCAN on a slab, with HSE06 for the band edges that are marked so", "program": "dft", "known_error": "We haven't tested such a face's values against measurement."}, "notes": ["The cut isn't flat, but goes round some atoms.", "The cut breaks 8.2 Al–O (1.84 to 1.91 Å) and 8.2 Ca–O (2.38 to 2.42 Å) bonds per nm², for the two new faces together.", "The slab's two sides differ, so its energy and stress are their means, and any pair of numbers is in the order of the terminations.", "The slab is bare and stoichiometric. A learned potential (PET-OMat) chose its cut and starting positions, from which r²SCAN relaxed it, with its middle held. A reconstruction may have been missed.", "The remaining notes are on the crystal's structure and ground state.", "The gap in r²SCAN is typically 20 to 30% too narrow, by our tests."], "caution": "Some of these results are doubtful; see the notes after them.", "values": {"mean_surface_energy_J_per_m2": 1.64, "ionisation_energy_eV": null, "electron_affinity_eV": null, "mean_tensile_surface_stress_averaged_over_directions_N_per_m": 1.1, "outer_atoms_move_out_from_slab_middle_A": [{"O": 0.05}, {"O": 0.02}]}, "structure": {"cell": {"a": 9.604, "b": 8.633, "c": 5.281, "beta": 105.93}, "sites": [["Ca", "2a", 0, 0, 0], ["Ca", "2b", 0, 0.3775, 0.5], ["Al", "2a", 0, 0.5996, 0], ["Al", "2b", 0, 0.7789, 0.5], ["Al", "4c", 0.2146, 0.2878, 0.0368], ["Si", "4c", 0.2091, 0.0931, 0.5323], ["O", "4c", 0.0959, 0.7712, 0.8627], ["O", "4c", 0.1134, 0.6071, 0.3825], ["O", "4c", 0.1283, 0.4597, 0.928], ["O", "4c", 0.1389, 0.9244, 0.4458], ["O", "4c", 0.1431, 0.2031, 0.2756], ["O", "4c", 0.1459, 0.1636, 0.7628]], "relaxed_in": "r²SCAN", "starting_structure": "a calculated one from the Open Quantum Materials Database", "slab": {"atoms": 100, "thickness_A": 21.6, "surface_cell": {"a": 5.28, "b": 9.61, "gamma": 106.0}}}, "ground_state": {"method": "r²SCAN", "program": "dft", "energy_above_hull_meV_per_atom": 21, "magnetic_order": "none"}, "notes_on_the_results": {"notes": ["Once relaxed, the slab seems to have an electric field inside, which tilts its levels from one face to the other. So its levels are unreliable, and aren't given as values.", "The slab has a gap of at most 0.2 eV, because its faces have states of their own or charge passes between them. Moments or a larger reconstruction could widen the gap and lower the energy.", "The surface stress isn't converged with thickness: a thinner slab gives 1.5 N/m."]}, "run_times": {"this_property": ["The learned potential PET-OMat, first guess at the structure, which DFT may not use (20 atoms): 11 s on 4 vCPUs (AMD EPYC).", "The learned potential PET-OMat, screening and relaxations of candidate slabs, 6 runs: from 1.8 min (at most 128 atoms, 1 face) to 16 min (at most 128 atoms, 15 faces) on 16 vCPUs, summing to 35 min.", "r²SCAN single point, 18 runs: from 30 s (60 atoms, 16 k-points, cell with vacuum) to 13 min (120 atoms, 45 k-points, cell with vacuum) on 16 vCPUs, summing to 56 min.", "r²SCAN single point, 5 runs (20 atoms): from 21 s (4×4×4 k-mesh) to 35 s (72 k-points) on 4 vCPUs, summing to 2.2 min.", "r²SCAN relaxation in a fixed cell, 3 runs (cell with vacuum): from 17 s (60 atoms, 8 k-points, 7 steps) to 2.2 min (100 atoms, 28 k-points, 3 steps) on 16 vCPUs, summing to 4.3 min.", "r²SCAN single point with band energies (100 atoms, 66 k-points, bands at 22 k-points, cell with vacuum): 5.9 min on 16 vCPUs (Intel Xeon).", "r²SCAN single point with band energies, 2 runs (20 atoms, bands at 1 k-point): 10 s (30 k-points) and 12 s (36 k-points) on 4 vCPUs (AMD EPYC).", "HSE06 single point with band energies (20 atoms, 30 k-points, bands at 3 k-points): 25 s on 16 vCPUs (Intel Xeon).", "HSE06 single point (60 atoms, 12 k-points, cell with vacuum): 99 s on 16 vCPUs (AMD EPYC).", "Together these used 28 vCPU-hours.", "These runs were for 5 cuts of its faces together."]}}